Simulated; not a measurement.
{"formula": "C26H24Cd2N6O14", "space_group": "P-1", "property": "refractive index and optical absorption", "method": {"name": "r²SCAN+rVV10 by independent particles, moved to HSE06's gap, without excitons, local fields, phonons or spin–orbit coupling", "program": "dft", "known_error": "In our tests on 54 crystals with direct gaps over 1.2 eV, it missed the refractive index measured below the gap by 3% on average, while Abbe numbers were about a quarter too high, and absorption near the edge was often only half the measured."}, "notes": ["Local fields would lower the index and the absorption most for light polarised perpendicular to its layers. In our tests on four layered semiconductors, that index less the one within the layers was 0.2 to 0.6 too high, so a large birefringence may be half the real one, and a small one many times too small or of the wrong sign.", "The onsets share the error of HSE06's gap. In our tests on 150 semiconductors to which it gave 1 to 4 eV, HSE06 missed the measured gap by 0.3 eV on average, and was up to about 1 eV too narrow in ionic ones.", "Coordinates of k are in the reciprocal axes of the conventional cell.", "The remaining notes are on the crystal's structure and ground state.", "The gap in r²SCAN+rVV10 is typically 20 to 30% too narrow, by our tests."], "values": {"refractive_index_at_long_wavelengths": 1.72, "electronic_permittivity": 2.95, "refractive_index_at_589_nm": 1.76, "refractive_index_at_589_nm_by_polarisation": {"at 48° from c": 1.5, "at 52° from a": 1.88, "at 46° from c": 1.89}, "birefringence_at_long_wavelengths": 0.343, "birefringence_at_589_nm": 0.39, "abbe_number": 19, "onset_of_direct_absorption_at_1_per_μm_eV": 3.17, "onset_above_band_gap_eV": 0.03, "onset_of_direct_absorption_at_10_per_μm_eV": 4.13, "direct_absorption_at_589_nm_per_μm": 0, "efficiency_of_an_ideal_solar_cell_0.5_μm_thick_by_direct_absorption_percent": 2.1}, "structure": {"cell": {"a": 8.387, "b": 9.712, "c": 10.423, "alpha": 94.1, "beta": 103.42, "gamma": 112.46}, "sites": [["N", "2i", 0.0488, 0.0719, 0.2498], ["N", "2i", 0.1863, 0.017, 0.9267], ["N", "2i", 0.1725, 0.4759, 0.8483], ["H", "2i", 0.1011, 0.8385, 0.0383], ["H", "2i", 0.1716, 0.1401, 0.7656], ["H", "2i", 0.1811, 0.6869, 0.2454], ["H", "2i", 0.1954, 0.2764, 0.1856], ["H", "2i", 0.2565, 0.7049, 0.715], ["H", "2i", 0.2761, 0.4236, 0.5431], ["H", "2i", 0.354, 0.1071, 0.119], ["H", "2i", 0.3823, 0.2334, 1.0035], ["H", "2i", 0.3628, 0.8367, 0.9422], ["H", "2i", 0.421, 0.911, 0.3437], ["H", "2i", 0.4815, 0.9064, 0.1124], ["H", "2i", 0.4685, 0.9208, 0.6411], ["Cd", "2i", 0.2341, 0.0799, 0.4442], ["C", "2i", 0.0046, 0.3402, 0.4169], ["C", "2i", 0.0472, 0.5068, 0.7432], ["C", "2i", 0.0594, 0.7985, 0.5227], ["C", "2i", 0.0711, 0.8811, 0.9473], ["C", "2i", 0.0749, 0.1733, 0.163], ["C", "2i", 0.1103, 0.0413, 0.8073], ["C", "2i", 0.1145, 0.6317, 0.6837], ["C", "2i", 0.1335, 0.5914, 0.2949], ["C", "2i", 0.1847, 0.4414, 0.4608], ["C", "2i", 0.2496, 0.5671, 0.4007], ["C", "2i", 0.3611, 0.118, 0.0168], ["C", "2i", 0.4406, 0.6797, 0.4556], ["C", "2i", 0.4889, 0.9204, 0.0103], ["O", "2i", 0.0555, 0.1659, 0.5516], ["O", "2i", 0.1096, 0.3723, 0.9076], ["O", "2i", 0.2267, 0.8772, 0.5492], ["O", "2i", 0.3332, 0.5542, 0.8707], ["O", "2i", 0.4073, 0.0048, 0.3269], ["O", "2i", 0.4704, 0.3233, 0.4313], ["O", "2i", 0.5041, 0.7788, 0.3855]], "relaxed_in": "r²SCAN+rVV10", "starting_structure": "a measured one from the Crystallography Open Database"}, "ground_state": {"method": "r²SCAN+rVV10", "program": "dft", "energy_above_hull_meV_per_atom": 271, "magnetic_order": "none"}, "notes_on_the_results": {"notes": ["Every transition is moved up by 0.87 eV, which makes the least direct gap 3.17 eV, as in HSE06. The band gap in HSE06 is 3.13 eV, and without phonons nothing is absorbed between the two.", "The transition across r²SCAN+rVV10's least direct gap, at the zone-boundary point k = (0, 0.5, 0), is forbidden or nearly so: its Kane energy 2|p|²/m is under 0.01 eV. The first transition at that point whose mean Kane energy is 1 eV or more lies 2.07 eV higher.", "Some polarisation reaches 1 per μm at 3.17 eV, and at 4.38 eV all of them do, a spread of 1.21 eV. The first polarisation lies at 28° from b and the last at 31° from b, 59° apart. In between, the strongest absorption falls back to 0.14 per μm, at 3.57 eV.", "Up to 10 eV, the mean ε₂, smoothed by 0.1 eV, has 5 peaks, of which the lowest in energy and the most prominent are 1.2 at 4.3 eV, 3.2 at 5.5 eV, 2.7 at 6.2 eV and 1.6 at 7.3 eV.", "Sunlight (AM1.5G) offers 1.2 mA/cm² above the band gap of 3.13 eV, of which a film 500 nm thick on a mirror, with no reflection at its front, absorbs 0.8. With only the radiative loss of a perfect absorber with that gap, a film's efficiency would be 2.1%.", "The remaining notes are on the crystal's structure and ground state.", "Its volume ends 5% smaller than in the measured structure from which it began. The calculation leaves out thermal and zero-point expansion."]}, "run_times": {"this_property": ["HSE06 single point with band energies (72 atoms, 12 k-points, bands at 7 k-points): 43 s on 32 vCPUs (AMD EPYC).", "r²SCAN+rVV10 single point with independent-particle optics (72 atoms, 24 k-points, 319 bands, k·p interpolation between the k-points): 72 s on 16 vCPUs (AMD EPYC).", "r²SCAN+rVV10 single point with independent-particle optics (72 atoms, 24 k-points, 1 k-point for the optics, 94 empty bands): 59 s on 16 vCPUs (AMD EPYC).", "Together these used 58 vCPU-minutes."]}}